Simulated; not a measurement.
{"subject": "β-Ga₂O₃ with Zr on 8.33% of the Ga sites (3.2×10²¹ cm⁻³)", "series": ["Dopants on 8.33% of the Ga sites of β-Ga₂O₃ (3.2×10²¹ cm⁻³)", "Zr on Ga in β-Ga₂O₃"], "host": {"name": "β-Ga₂O₃", "space_group": "C2/m", "conventional_vectors_ang": {"a": [12.256, 0.0, 0.005], "b": [0.0, 3.04, 0.0], "c": [-1.389, 0.0, 5.641]}, "about": "Its lattice was relaxed beforehand in our DFT code, with r²SCAN.", "conduction_edge_at": "Γ", "valence_edge_at": "a point 0.70 Å⁻¹ from Γ"}, "cell": {"about": "One neutral dopant in a periodic cell with the undoped lattice, so the dopants form an ordered array, all of them substitutional, with no pairs, clusters or compensating defects. It doesn't show whether so much can be dissolved, or how much of it would be active in a real sample. In particular, one neutral dopant can't form a negative DX centre by taking another's electron.", "formula": "Ga11O18Zr", "nearest_dopants_apart_ang": 5.8, "vectors_ang": [[-1.389, 0.0, 5.641], [6.128, 4.56, 0.002], [-6.128, 4.56, -0.002]]}, "structure": {"method": "r²SCAN in VASP 6.6.1 (our patched build), on a k-mesh of 4×4×4, shifted off Γ, with our own optimiser. PBEsol first relaxed 12 starts with no symmetry in a cell of 60 atoms: the dopant on each of the 2 distinct sites, and on the best one or two, with its neighbours moved out or in, with a bond broken in either of two ways, and shaken. r²SCAN then relaxed the lowest few there, each with the symmetry that it nearly had, and the best once more with no symmetry and a bond stretched. The lowest, and up to three others that might be lower at this concentration, were then relaxed in this cell. A form with less symmetry is taken only if it's lower by about 0.03 eV. In r²SCAN, a dopant whose valence differs from the replaced atom's began with a moment, and unless one is given lost it, or was lower without it. A hybrid's own relaxation, which wasn't run, might trap a carrier that this leaves free.", "site": "Ga 4i, beside 6 O", "point_group": "m", "keeps_the_site's_symmetry": true, "dopant's_move_ang": 0.19, "bonds_ang": ["O 2.011", "O 2.011", "O 2.036", "O 2.121", "O 2.197", "O 2.197"], "the_replaced_atom's_bonds_ang": ["O 1.938", "O 1.945", "O 1.945", "O 2.012", "O 2.073", "O 2.073"], "atoms_near_the_dopant_ang": ["Zr 0.000 0.000 0.000", "O -0.410 1.658 1.062", "O -0.410 -1.657 1.062", "O 2.032 0.000 0.121", "O -1.926 0.000 -0.888", "O 0.180 1.544 -1.553", "O 0.180 -1.544 -1.553"]}, "lattice_strain": {"method": "r²SCAN in VASP 6.6.1 (our patched build): the doped cell's stress, less the undoped cell's and corrected for the plane waves' cutoff and the forces left on its atoms, over the host's stiffness. This is the strain that would free the cell, to first order, averaged over the dopant's orientations. It includes the free carriers' own effect. The bands below are at the undoped lattice, and the gap's further change is the undoped host's under this strain, in r²SCAN.", "known_error": "Against measured lattices, for 17 dopants in Si, Ge, diamond, GaAs, GaSb and two oxides, the median error in the strain over the dopants' density was 0.25 Å³, or 9%, with every sign right, which passed our check. In those oxides, Nb's in SrTiO₃ was 1% too large, and Sn's in In₂O₃ 37% too small. It has no layered host.", "mean_linear_strain_percent": 1.478, "by_axis_percent": {"along a": 1.76, "along b": 1.739, "normal to a and b": 0.936}, "linear_strain_over_the_dopants'_density_ang3": 4.66, "gap's_further_change_eV": -0.352}, "bands": {"method": "Each method is a self-consistent run in VASP 6.6.1 (our patched build) on the structure above, with a Gaussian smearing of 0.08 eV and no spin–orbit coupling. Our own script unfolds its orbitals by projecting them on the host's Bloch states. A doped cell's band edge is where most of the weight of the host's edge state has gone, so the dopant's own states may lie in the gap beyond it. Where the dopant splits degenerate states, an edge or valley is the mean of those that fold onto one k-point of the cell. Changes are from the same cell with no dopant, and an edge's own shift is against the mean potential at the cores of the host's atoms beyond the dopant's neighbours. A share on an atom is that of the weight within all the atoms' spheres. Carriers count as free where over half of their orbital (or 35%, if that gives a whole number of them) lies on the host's few states nearest the edge, or nearly all on its nearest dozen, and the edge itself holds some. Two filled orbitals that share one such state evenly count as one. The plane waves reach 430 eV, with the PAW files Ga_d_GW, O_GW and Zr_sv. The undoped host's Fermi surface for that many carriers comes from fine k-meshes of its primitive cell, in the same method, at 0 K, and gives the rigid bands' values. The unfolded band's shift and slope at one pair of k-points then give the values with the dopant, and those with the same carriers in a uniform background in its place. Those points lie away from the array's Bragg planes, on HSE06's surface for the nearest of 0.5, 1, 2 or 3 carriers in the cell. An ordered array also slows an orbital just by mixing in the host's states that it folds nearby, as a random alloy wouldn't. So the slope is divided by that which the same mixture of up to 14 of the nearest would have in the rigid bands. The Fermi level and the edges keep the array's repulsion between those states, except among nearly level ones, whose mean is taken. The optical mass is ne²/ε₀ωp², with ωp unscreened, so a measured plasma edge lies lower by about √ε∞. It has no enhancement by phonons. None of these functionals has the carriers' dynamical screening, which narrows a real doped crystal's gap, and only the hybrid has part of their exchange. The absorption edge is the lowest vertical transition that the carriers don't block, whether or not it's allowed, with no excitons or band tails. The band that holds no carriers is taken to shift as its edge does. The array folds host states near the conduction edge onto each other, and the dopant's self-consistent potential mixes them. The scattering potential is the root-mean-square matrix element between those that first become nearly level, about 1.74 eV from the edge and 0.87 Å⁻¹ apart, times the cell's volume. Where a second band is nearly level at the same wavevector, the mean includes the element with it too, which may be zero by symmetry. In the Born approximation the rate of scattering between them goes as its square. It isn't a mobility, and says nothing of scattering between other states. It's left out where the dopant mixes them strongly with further levels. Levels are from the doped cell's valence edge, and their ranges are over the k-points that were run. The dopant's own are the states with over a quarter of their weight on it, within the energies that were looked at.", "known_error": "The masses missed our check against measured plasma energies: for 10 pairs of host and dopant, HSE06's median error was 32%, and the meta-GGAs' 19 to 34%. In HSE06, Mo in In₂O₃ got no mass, and counts as a miss. P in Ge was within 1%, Sn in In₂O₃ about 10% too light, C in GaAs 45% too heavy, and Nb in SrTiO₃ 65% too light. Two labs' masses for Al in ZnO themselves differ by a factor of 1.8. The rise of the absorption edge, or of the Fermi level over the valence edge, missed our check: for 10 donors in oxides and GaN, HSE06's was always above the measured one, by a median of 0.24 eV, or 82%, and the meta-GGAs' by 0.23 to 0.29 eV. It had the right order in 39 of the 41 pairs of one lab's samples that differ by over 0.05 eV. The gap's narrowing by carriers missed our check: for Si in β-Ga₂O₃ and Zn in GaAs, HSE06 gave only about 12% of that inferred from measurements, and the meta-GGAs about 5%. Which of a dopant's carriers are bound, and its own levels, weren't checked against measurements, and one dopant in a cell can't be a mixture of charge states. Mo on 6.25% of In₂O₃'s In sites has no free electrons here in HSE06, though measured Mo-doped films have 2 to 5×10²⁰ cm⁻³. In our tests on F in ZnO and Al in Si, a cutoff of 620 eV with finer grids moved the meta-GGAs' change of gap, Fermi level and mass by at most 1%. For Al in 54 atoms of Si, a finer k-mesh moved HSE06's by 3%, 1% and under 1%. The array's shape matters. For 147 dopants in two shapes of cell, scaled to one concentration, r²SCAN's change of gap differed by a median of 0.012 eV (28% of it), and for one in ten by over 0.04 eV, or more than its own size. Between two shapes of cell, for 120 donors and acceptors in r²SCAN, the dopant's effect on the Fermi level differed by a median of 0.006 eV (2% of its depth), and for one in ten by over 0.04 eV (9%). Its effect on the mass differed by under 4% of the mass for nine in ten.", "HSE06, a screened hybrid": {"k_mesh": "3×3×3, through Γ", "spin": "It was run without spin.", "outcome": "Each dopant gives 1 free electron to the host's conduction band, or 3.2×10²¹ cm⁻³.", "undoped_gap_eV": 4.151, "gap_change_eV": 0.011, "conduction_edge": {"shift_eV": -0.136, "weight_kept_percent": 91, "on_the_dopant_percent": 2.1}, "valence_edge": {"shift_eV": -0.147, "weight_kept_percent": 92, "on_the_dopant_percent": 0.2}, "free_electrons": {"with_the_dopant": {"fermi_level_above_the_conduction_edge_eV": 1.819, "fermi_level_above_the_valence_edge_eV": 5.981, "absorption_edge's_rise_eV": 1.852, "optical_mass_in_electron_masses": 0.637, "unscreened_plasma_energy_eV": 2.62}, "undoped_in_a_uniform_background": {"gap_change_eV": -0.297, "fermi_level_above_the_conduction_edge_eV": 2.039, "absorption_edge's_rise_eV": 1.765, "optical_mass_in_electron_masses": 0.538, "unscreened_plasma_energy_eV": 2.85}, "undoped_with_rigid_bands": {"fermi_level_above_the_conduction_edge_eV": 1.933, "absorption_edge's_rise_eV": 1.955, "optical_mass_in_electron_masses": 0.563, "optical_mass_by_axis": {"along a": 0.589, "along b": 0.556, "normal to a and b": 0.545}, "unscreened_plasma_energy_eV": 2.79, "states_at_the_fermi_level_per_eV_cm3": 3.4e+21}}, "band_at_the_fermi_surface": {"slope_over_the_undoped_band's": 0.88, "with_only_the_seven_nearest_put_down_to_the_array": 0.87, "with_the_array's_own_slowing": 0.84, "weight_kept_percent": 72, "on_the_dopant_percent": 16.0, "mostly_in_its_shell": "d", "on_the_replaced_atom_when_undoped_percent": 4.1}, "scattering_potential_for_electrons_eV_ang3": 25.0, "dopant's_own_levels": [{"shell": "d", "lies": "in the conduction band", "mean_eV": 6.71, "range_eV": [6.38, 7.0], "filled_percent": 0, "on_the_dopant_percent": 67}], "energies_looked_at_eV": [-1.1, 7.7], "notes": ["The dopant's effect on the Fermi level's depth is uncertain, as another method's note shows."]}, "r²SCAN, a meta-GGA": {"k_mesh": "6×6×6, shifted off Γ", "spin": "It was run without spin.", "outcome": "Each dopant gives 1 free electron to the host's conduction band, or 3.2×10²¹ cm⁻³.", "undoped_gap_eV": 2.965, "gap_change_eV": 0.269, "conduction_edge": {"shift_eV": 0.121, "weight_kept_percent": 91, "on_the_dopant_percent": 1.9}, "valence_edge": {"shift_eV": -0.148, "weight_kept_percent": 90, "on_the_dopant_percent": 0.2}, "free_electrons": {"with_the_dopant": {"fermi_level_above_the_conduction_edge_eV": 1.681, "fermi_level_above_the_valence_edge_eV": 4.914, "absorption_edge's_rise_eV": 1.961, "optical_mass_in_electron_masses": 0.745, "unscreened_plasma_energy_eV": 2.42}, "undoped_in_a_uniform_background": {"gap_change_eV": -0.043, "fermi_level_above_the_conduction_edge_eV": 1.909, "absorption_edge's_rise_eV": 1.877, "optical_mass_in_electron_masses": 0.59, "unscreened_plasma_energy_eV": 2.72}, "undoped_with_rigid_bands": {"fermi_level_above_the_conduction_edge_eV": 1.895, "absorption_edge's_rise_eV": 1.907, "optical_mass_in_electron_masses": 0.592, "optical_mass_by_axis": {"along a": 0.623, "along b": 0.583, "normal to a and b": 0.573}, "unscreened_plasma_energy_eV": 2.72, "states_at_the_fermi_level_per_eV_cm3": 3.6e+21}, "rigid_bands'_change_with_spin_orbit_coupling": {"fermi_level's_depth_eV": 0.0, "optical_mass_percent": 0}}, "band_at_the_fermi_surface": {"slope_over_the_undoped_band's": 0.79, "with_only_the_seven_nearest_put_down_to_the_array": 0.78, "with_the_array's_own_slowing": 0.75, "weight_kept_percent": 63, "on_the_dopant_percent": 21.0, "mostly_in_its_shell": "d", "on_the_replaced_atom_when_undoped_percent": 4.0}, "scattering_potential_for_electrons_eV_ang3": 23.0, "dopant's_own_levels": [{"shell": "d", "lies": "in the conduction band", "mean_eV": 5.13, "range_eV": [4.89, 5.22], "filled_percent": 4, "on_the_dopant_percent": 64}, {"shell": "d", "lies": "in the conduction band", "mean_eV": 5.46, "range_eV": [5.11, 5.84], "filled_percent": 0, "on_the_dopant_percent": 68}], "energies_looked_at_eV": [-1.1, 6.7], "notes": ["The dopant's effect on the Fermi level's depth is uncertain, as another method's note shows.", "The mass with the dopant is rough, and may change much with the cell, since the band keeps only 63% of its weight at the sampled k-points."]}, "TASK, a meta-GGA made for band gaps": {"k_mesh": "6×6×6, shifted off Γ", "spin": "It was run without spin.", "outcome": "States that aren't host-like lie at the Fermi level and pin it, so each dopant gives about 0.81 free electrons to the host's conduction band, or 2.6×10²¹ cm⁻³. That is our estimate of what the band holds once it has one Fermi level with those states, whose own levels are held fixed. The run's coarse k-mesh counts 0.90. It's more sensitive still to the dopant's bonds, which are r²SCAN's in every method. ", "undoped_gap_eV": 4.06, "gap_change_eV": 0.206, "conduction_edge": {"shift_eV": 0.056, "weight_kept_percent": 91, "on_the_dopant_percent": 1.8}, "valence_edge": {"shift_eV": -0.15, "weight_kept_percent": 91, "on_the_dopant_percent": 0.2}, "free_electrons": {"with_the_dopant": {"fermi_level_above_the_conduction_edge_eV": 1.636, "fermi_level_above_the_valence_edge_eV": 5.902, "absorption_edge's_rise_eV": 1.853}, "undoped_with_rigid_bands": {"fermi_level_above_the_conduction_edge_eV": 1.636, "absorption_edge's_rise_eV": 1.647, "optical_mass_in_electron_masses": 0.561, "optical_mass_by_axis": {"along a": 0.594, "along b": 0.543, "normal to a and b": 0.548}, "unscreened_plasma_energy_eV": 2.51, "states_at_the_fermi_level_per_eV_cm3": 3.2e+21}}, "scattering_potential_for_electrons_eV_ang3": 29.0, "dopant's_own_levels": [{"shell": "d", "lies": "in the conduction band", "mean_eV": 5.95, "range_eV": [5.8, 6.04], "filled_percent": 9, "on_the_dopant_percent": 69}, {"shell": "d", "lies": "in the conduction band", "mean_eV": 6.29, "range_eV": [5.95, 6.62], "filled_percent": 0, "on_the_dopant_percent": 71}], "energies_looked_at_eV": [-1.1, 7.8], "notes": ["We couldn't follow the unfolded band at the sampled k-points, where the dopant mixes strongly with it or another band crosses it, so it's given no mass, and its Fermi level takes the host's band as rigid beyond the edge.", "The dopant's effect on the Fermi level's depth is uncertain, as another method's note shows."]}, "LAK, a meta-GGA made for gaps and bonding": {"k_mesh": "6×6×6, shifted off Γ", "spin": "It was run without spin.", "outcome": "Each dopant gives 1 free electron to the host's conduction band, or 3.2×10²¹ cm⁻³.", "undoped_gap_eV": 3.246, "gap_change_eV": 0.287, "conduction_edge": {"shift_eV": 0.141, "weight_kept_percent": 91, "on_the_dopant_percent": 1.9}, "valence_edge": {"shift_eV": -0.146, "weight_kept_percent": 91, "on_the_dopant_percent": 0.2}, "free_electrons": {"with_the_dopant": {"fermi_level_above_the_conduction_edge_eV": 1.642, "fermi_level_above_the_valence_edge_eV": 5.175, "absorption_edge's_rise_eV": 1.938, "optical_mass_in_electron_masses": 0.816, "unscreened_plasma_energy_eV": 2.32}, "undoped_in_a_uniform_background": {"gap_change_eV": -0.023, "fermi_level_above_the_conduction_edge_eV": 1.889, "absorption_edge's_rise_eV": 1.876, "optical_mass_in_electron_masses": 0.584, "unscreened_plasma_energy_eV": 2.74}, "undoped_with_rigid_bands": {"fermi_level_above_the_conduction_edge_eV": 1.88, "absorption_edge's_rise_eV": 1.889, "optical_mass_in_electron_masses": 0.585, "optical_mass_by_axis": {"along a": 0.612, "along b": 0.577, "normal to a and b": 0.569}, "unscreened_plasma_energy_eV": 2.73, "states_at_the_fermi_level_per_eV_cm3": 3.6e+21}}, "band_at_the_fermi_surface": {"slope_over_the_undoped_band's": 0.72, "with_only_the_seven_nearest_put_down_to_the_array": 0.7, "with_the_array's_own_slowing": 0.67, "weight_kept_percent": 52, "on_the_dopant_percent": 29.0, "mostly_in_its_shell": "d", "on_the_replaced_atom_when_undoped_percent": 4.0}, "scattering_potential_for_electrons_eV_ang3": 23.0, "dopant's_own_levels": [{"shell": "d", "lies": "in the conduction band", "mean_eV": 5.33, "range_eV": [5.15, 5.41], "filled_percent": 7, "on_the_dopant_percent": 67}, {"shell": "d", "lies": "in the conduction band", "mean_eV": 5.66, "range_eV": [5.29, 5.99], "filled_percent": 0, "on_the_dopant_percent": 70}], "energies_looked_at_eV": [-1.1, 7.0], "notes": ["The dopant's effect on the Fermi level's depth is uncertain. Against the uniform background it's -0.25 eV by the sampled k-points, but -0.28 eV by the two cells' own k-meshes, of a depth of 1.64 eV.", "The mass with the dopant is rough, and may change much with the cell, since the band keeps only 52% of its weight at the sampled k-points."]}, "agreement": "The methods disagree on the number of free carriers. At the undoped lattice the gap widens in HSE06, r²SCAN, TASK and LAK. Against the rigid bands', the optical mass rises in HSE06, r²SCAN and LAK."}, "repeat_in_a_second_code": {"method": "This case was drawn to be run in PBEsol in both VASP and Quantum ESPRESSO 7.5 (PseudoDojo's norm-conserving potentials, at 90 Ry), on the same structure and k-points. That tests the programs and potentials, and not the functional or our unfolding, since both take VASP's weights. Nor are these strains predictions, as the atoms aren't at rest in PBEsol.", "gap_change_eV": {"VASP": 0.28, "Quantum ESPRESSO": 0.28, "difference_percent": 0}, "conduction_band's_slope_over_the_undoped_one's": {"VASP": 0.829, "Quantum ESPRESSO": 0.828, "difference_percent": 0}, "scattering_potential_for_electrons_eV_ang3": {"VASP": 21, "Quantum ESPRESSO": 21, "difference_percent": 0}, "linear_strain_over_the_dopants'_density_ang3": {"VASP": 4.24, "Quantum ESPRESSO": 4.21, "difference_percent": -1}}, "run_times": ["PBEsol bands of the doped cell in Quantum ESPRESSO (30 atoms): 177 s on 32 vCPUs (Intel Xeon).", "PBEsol bands of the undoped cell in Quantum ESPRESSO (30 atoms): 156 s on 32 vCPUs (AMD EPYC)."]}